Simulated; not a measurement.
{"formula": "Tl2CaNpS4", "space_group": "P2/m", "property": "effective masses", "method": {"name": "r²SCAN+rVV10 without spin–orbit coupling or phonons, as the bare bands' conductivity masses, averaged over each edge's carriers at 300 K", "program": "The DFT code and BoltzTraP2 26.3.1", "known_error": "We have no test on magnets or on bands as narrow as its electrons', whose masses depend strongly on the functional, and whose real carriers often hop as small polarons."}, "notes": ["A carrier's mass is the harmonic mean over directions.", "The distance to the next band is the least at one k-point, among the states within 0.1 eV of the edge.", "The moments are held in their order, which a real crystal may have lost at 300 K. Another order, even of nearly the same energy, can halve or double a heavy mass.", "Values are capped at 50 mₑ. A heavier mass is only rough, and the interpolation's noise can make it far too light.", "In reality an actinide's 5f bands are much changed by spin–orbit coupling and by correlation, which are left out, so the figures for any edge that is made of them are only a rough guide.", "The remaining notes are on the crystal's structure and ground state.", "A partly filled 5f shell has several states in r²SCAN, and a calculation can end in one that is up to 0.1 eV per atom above the lowest, with another gap and another ranking of the magnetic orders.", "The ground state's moments on neptunium are the spins alone, without the orbital moments that spin–orbit coupling brings. The real moments on neptunium, and their order, may be quite different, or they may vanish.", "r²SCAN puts the filled 5f levels of neptunium too high and the empty ones too low, so the real gap may be much wider than r²SCAN's.", "r²SCAN+rVV10 can choose the wrong magnetic order, or give one to a crystal that really has none."], "caution": "Some of these results are doubtful; see the notes after them.", "structure": {"cell": {"a": 6.965, "b": 4.068, "c": 7.765, "beta": 107.36}, "sites": [["Tl", "1a", 0, 0, 0], ["Tl", "1e", 0.5, 0.5, 0], ["Ca", "1f", 0, 0.5, 0.5], ["Np", "1g", 0.5, 0, 0.5], ["S", "2m", 0.2504, 0, 0.7004], ["S", "2n", 0.2775, 0.5, 0.2991]], "relaxed_in": "r²SCAN+rVV10", "starting_structure": "a calculated one from the Alexandria database"}, "values": {"electron_mass_mₑ": 4.0, "electron_masses_by_direction_mₑ": {"along b": 2.7, "along a": 2.8, "normal to the ab plane": "over 50"}, "electron_density_of_states_mass_mₑ": 3.7, "effective_density_of_conduction_states_at_300_K_per_cm3": 1.8e+20, "distance_to_the_next_conduction_band_of_its_spin_eV": 0.0, "hole_mass_mₑ": 0.6, "hole_masses_by_direction_mₑ": {"at 9° from the normal to the ab plane": 0.35, "along b": 0.75, "at 9° from a": 1.1}, "hole_density_of_states_mass_mₑ": 0.64, "effective_density_of_valence_states_at_300_K_per_cm3": 1.3e+19, "distance_to_the_next_valence_band_of_its_spin_eV": 0.29}, "ground_state": {"method": "r²SCAN+rVV10", "program": "dft", "energy_above_hull_meV_per_atom": 16, "magnetic_order": "antiferromagnetic"}, "notes_on_the_results": {"notes": ["Electrons: 2.68 mₑ along b, 2.78 along a and 140 normal to the ab plane, with a harmonic mean of 4.05. Their density-of-states mass, with all bands and valleys, is 3.74 mₑ. At the edge's own wavevector, the next band of its spin lies 0.06 eV higher. Among the states within 0.1 eV of the edge, that vertical distance falls to zero.", "The gap of these bands, 0.76 eV, is well under HSE06's, 1.47, so their edges may be other states than the real ones, or have other shapes.", "The magnetic cell is twice as large as the crystal's primitive cell. That folds the bands, so the next band can be the same one, brought from another wavevector."]}, "run_times": {"this_property": ["r²SCAN+rVV10 single point with band energies, 7 runs (16 atoms, 100 k-points, spin-polarised): from 2.4 min (bands at 77 k-points) to 4.2 min (bands at 39 k-points) on 16 vCPUs (Intel Xeon), summing to 24 min.", "BoltzTraP2, band interpolation and Boltzmann transport (16 atoms, 10 bands, 614 irreducible k-points): 19 s on 4 vCPUs (AMD EPYC).", "Together these used 6.5 vCPU-hours."]}}